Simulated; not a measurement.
{"formula": "Ni5Pt2Si3", "space_group": "Cmc2_1", "property": "Bader charges", "method": {"name": "r²SCAN, with Bader's analysis of the density", "program": "our DFT code", "known_error": "In our tests on over 100 crystals, our DFT code's and VASP's mean charges of an element differed by 0.01 e in the median, and by about 0.3 e at most, in perchlorates, where our DFT code's match a calculation with all the electrons."}, "notes": ["Sites are numbered by element in the order of the structure's list, and are given only where an element's atoms differ by 0.05 e or more.", "A Bader charge is not an oxidation state: in a salt it's usually smaller, and in an alloy it also counts how the atoms share the space.", "Our own script averages the atoms' charges, and gives any maximum of the density on a bond between two like atoms of a non-metal or metalloid to those atoms.", "Electrons between the atoms, as in an electride, count as an atom's unless the density has a maximum there.", "The values leave out spin–orbit coupling."], "structure": {"cell": {"a": 3.607, "b": 21.583, "c": 6.207}, "sites": [["Ni", "4a", 0, 0.0548, 0], ["Ni", "4a", 0, 0.1254, 0.3729], ["Ni", "4a", 0, 0.2918, 0.7585], ["Ni", "4a", 0, 0.293, 0.1573], ["Ni", "4a", 0, 0.4014, 0.2343], ["Pt", "4a", 0, 0.1786, 0.9548], ["Pt", "4a", 0, 0.4715, 0.8467], ["Si", "4a", 0, 0.043, 0.6272], ["Si", "4a", 0, 0.2313, 0.4593], ["Si", "4a", 0, 0.3859, 0.6076]], "relaxed_in": "r²SCAN", "starting_structure": "a calculated one from the Alexandria database"}, "values": {"mean_charges_e": {"Ni": -0.18, "Pt": -0.76, "Si": 0.82}, "charges_of_unlike_sites_e": {"Ni1": -0.23, "Ni2": 0.06, "Ni3": -0.37, "Ni4": -0.23, "Ni5": -0.15, "Pt1": -0.69, "Pt2": -0.83, "Si1": 0.77, "Si2": 0.72, "Si3": 0.96}, "mean_basin_volumes_Å3": {"Ni": 11.3, "Pt": 17.8, "Si": 9.6}}, "ground_state": {"method": "r²SCAN", "program": "our DFT code", "energy_above_hull_meV_per_atom": 84, "magnetic_order": "none"}, "run_times": {"this_property": ["Our DFT code, r²SCAN single point with Bader charges (20 atoms, 360 k-points): 42 s on 16 vCPUs (AMD EPYC)."]}}